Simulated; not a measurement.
{"formula": "Cu2ZnGeSe4", "space_group": "I-4", "property": "infrared spectrum", "method": {"name": "r²SCAN, from the harmonic vibrations at Γ and the Born charges", "program": "dft", "known_error": "In our tests of r²SCAN on 200 measured infrared and Raman lines of 41 crystals, half of the frequencies were within 1.6% and nine in ten within 7%, soft ones worst, but no intensity was compared with a measurement."}, "notes": ["By symmetry, the optical modes are 3A, seen in Raman spectra alone; and 6B + 6E, seen in both Raman and infrared spectra.", "Only a few kinds of bond are examined in naming a mode's motion, so it may also stretch others.", "The lines are at their harmonic, transverse frequencies. Stability away from Γ wasn't calculated. Intensities are areas, averaged over directions and for a mole of the formula as it's written. A relative one has the largest as 100, and is null where symmetry forbids the line. Brackets give the direction of the field that is absorbed. Only the main shares of the kinetic energy are given.", "The remaining notes are on the crystal's structure and ground state.", "r²SCAN puts Cu's and Ag's filled d levels too high, so such a compound's gap is typically 0.6 to 1.1 eV too narrow, and can close."], "values": {"infrared_active_lines": 12, "strongest_line_cm-1": 250, "its_intensity_km_per_mol": 359, "total_intensity_km_per_mol": 1065, "highest_polar_longitudinal_frequency_cm-1": 265, "lines": [{"frequency_cm-1": 62, "symmetry": "E (⊥ c)", "relative_intensity": 0, "raman_active": true, "kinetic_energy": "Cu 50%, Se 38%"}, {"frequency_cm-1": 79, "symmetry": "B (∥ c)", "relative_intensity": 0, "raman_active": true, "kinetic_energy": "Cu 37%, Zn 33%, Se 29%"}, {"frequency_cm-1": 93, "symmetry": "B (∥ c)", "relative_intensity": 0, "raman_active": true, "kinetic_energy": "Cu 53%, Se 28%, Ge 18%"}, {"frequency_cm-1": 94, "symmetry": "E (⊥ c)", "relative_intensity": 2, "raman_active": true, "kinetic_energy": "Se 39%, Zn 22%, Cu 20%"}, {"frequency_cm-1": 151, "symmetry": "E (⊥ c)", "relative_intensity": 6, "raman_active": true, "kinetic_energy": "Cu 69%", "motion": "stretches Cu–Se"}, {"frequency_cm-1": 168, "symmetry": "B (∥ c)", "relative_intensity": 4, "raman_active": true, "kinetic_energy": "Cu 45%, Se 25%, Zn 22%", "motion": "stretches Cu–Se"}, {"frequency_cm-1": 177, "symmetry": "A", "relative_intensity": null, "raman_active": true, "kinetic_energy": "Se 100%"}, {"frequency_cm-1": 180, "symmetry": "A", "relative_intensity": null, "raman_active": true, "kinetic_energy": "Se 100%"}, {"frequency_cm-1": 185, "symmetry": "B (∥ c)", "relative_intensity": 39, "raman_active": true, "kinetic_energy": "Se 55%, Cu 34%", "motion": "stretches Cu–Se"}, {"frequency_cm-1": 191, "symmetry": "E (⊥ c)", "relative_intensity": 26, "raman_active": true, "kinetic_energy": "Se 61%, Cu 37%", "motion": "stretches Cu–Se"}, {"frequency_cm-1": 196, "symmetry": "A", "relative_intensity": null, "raman_active": true, "kinetic_energy": "Se 100%"}, {"frequency_cm-1": 211, "symmetry": "E (⊥ c)", "relative_intensity": 56, "raman_active": true, "kinetic_energy": "Se 55%, Zn 43%"}, {"frequency_cm-1": 224, "symmetry": "B (∥ c)", "relative_intensity": 20, "raman_active": true, "kinetic_energy": "Se 70%, Zn 22%"}, {"frequency_cm-1": 250, "symmetry": "E (⊥ c)", "relative_intensity": 100, "raman_active": true, "kinetic_energy": "Ge 60%, Se 39%", "motion": "stretches Ge–Se"}, {"frequency_cm-1": 256, "symmetry": "B (∥ c)", "relative_intensity": 44, "raman_active": true, "kinetic_energy": "Ge 59%, Se 39%", "motion": "stretches Ge–Se"}]}, "structure": {"cell": {"a": 5.599, "c": 11.109}, "sites": [["Cu", "2a", 0, 0, 0], ["Cu", "2c", 0, 0.5, 0.25], ["Zn", "2b", 0, 0, 0.5], ["Ge", "2d", 0, 0.5, 0.75], ["Se", "8g", 0.2462, 0.2452, 0.1256]], "relaxed_in": "r²SCAN", "starting_structure": "a calculated one from the Open Quantum Materials Database"}, "ground_state": {"method": "r²SCAN", "program": "dft", "energy_above_hull_meV_per_atom": 3, "magnetic_order": "none"}, "notes_on_the_results": {"notes": ["The Born charges, as means over directions and each element's atoms, are 0.91 for Cu, 2.14 for Zn, 2.71 for Ge and −1.67 for Se. A line's dipole needn't follow from the mean Born charges, since their principal values run from −2.52 to −1.03 for Se."]}, "run_times": {"this_property": ["r²SCAN DFPT Γ-point phonons, permittivity and Born charges with their ground state (8 atoms, 245 k-points, further k-points of its own for the field's response): 1.8 min on 16 vCPUs (AMD EPYC)."]}}